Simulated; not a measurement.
{"formula": "C18H18O", "space_group": "P2_1", "property": "effective masses", "method": {"name": "r²SCAN+rVV10 without spin–orbit coupling or phonons, as the bare bands' conductivity masses, averaged over each edge's carriers at 300 K", "program": "The DFT code and BoltzTraP2 26.3.1"}, "notes": ["A carrier's mass is the harmonic mean over directions.", "The distance to the next band is the least at one k-point, among the states within 0.1 eV of the edge.", "A density-of-states mass gives the effective density of states at 300 K, and can lie under the conductivity mass where a band isn't parabolic.", "Values are capped at 50 mₑ. A heavier mass is only rough, and the interpolation's noise can make it far too light.", "Coordinates of k are in the reciprocal axes of the conventional cell.", "The remaining notes are on the crystal's structure and ground state.", "In a crystal of molecules, the gap in r²SCAN+rVV10 was typically 35 to 45% narrower than by G₀W₀ in our tests."], "values": {"electron_mass_mₑ": 7.3, "electron_masses_by_direction_mₑ": {"along b": 3.1, "along a": 12, "normal to the ab plane": "over 50"}, "electron_density_of_states_mass_mₑ": 10, "effective_density_of_conduction_states_at_300_K_per_cm3": 8.3e+20, "conduction_bottom_at": "near k = (0, 0.39, 0.37)", "distance_to_the_next_conduction_band_eV": 0.0, "hole_mass_mₑ": 21, "hole_masses_by_direction_mₑ": {"along b": 7.8, "at 8° from a": "over 50", "at 8° from the normal to the ab plane": "over 50"}, "hole_density_of_states_mass_mₑ": 9.5, "effective_density_of_valence_states_at_300_K_per_cm3": 7.4e+20, "valence_top_at": "Γ", "distance_to_the_next_valence_band_eV": 0.06}, "structure": {"cell": {"a": 10.922, "b": 5.505, "c": 11.631, "beta": 107.08}, "sites": [["C", "2a", 0.04, 0, 0.1936], ["C", "2a", 0.0489, 0.6979, 0.7842], ["C", "2a", 0.0737, 0.6516, 0.6629], ["C", "2a", 0.1459, 0.8535, 0.6234], ["C", "2a", 0.173, 0.6994, 0.8828], ["C", "2a", 0.1922, 0.5861, 0.4645], ["C", "2a", 0.2155, 0.7977, 0.534], ["C", "2a", 0.2184, 0.8901, 0.9537], ["C", "2a", 0.2575, 0.543, 0.3805], ["C", "2a", 0.3075, 0.9628, 0.5199], ["C", "2a", 0.3484, 0.7086, 0.3668], ["C", "2a", 0.3399, 0.9055, 0.0491], ["C", "2a", 0.3743, 0.9171, 0.4377], ["C", "2a", 0.3658, 0.1124, 0.1225], ["C", "2a", 0.4346, 0.7252, 0.068], ["C", "2a", 0.4264, 0.4566, 0.7695], ["C", "2a", 0.4502, 0.2503, 0.8421], ["C", "2a", 0.4814, 0.1382, 0.212], ["H", "2a", -0.0181, 0.6294, 0.5924], ["H", "2a", 0.0022, 0.3205, 0.8042], ["H", "2a", 0.0035, 0.8761, 0.7813], ["H", "2a", 0.0568, 0.0233, 0.1063], ["H", "2a", 0.1324, 0.0021, 0.2632], ["H", "2a", 0.1227, 0.4777, 0.6654], ["H", "2a", 0.1226, 0.4554, 0.4759], ["H", "2a", 0.1609, 0.0552, 0.939], ["H", "2a", 0.2274, 0.5304, 0.8942], ["H", "2a", 0.238, 0.3798, 0.326], ["H", "2a", 0.2941, 0.2552, 0.1079], ["H", "2a", 0.326, 0.1251, 0.575], ["H", "2a", 0.3363, 0.475, 0.6994], ["H", "2a", 0.3992, 0.6768, 0.3009], ["H", "2a", 0.3775, 0.1101, 0.8291], ["H", "2a", 0.4193, 0.566, 0.0109], ["H", "2a", 0.4464, 1.0441, 0.4282], ["H", "2a", 0.5, 0.3001, 0.2675], ["O", "2a", 0.1471, 0.0598, 0.6628]], "relaxed_in": "r²SCAN+rVV10", "starting_structure": "a measured one from the Crystallography Open Database"}, "ground_state": {"method": "r²SCAN+rVV10", "program": "dft", "energy_above_hull_meV_per_atom": 154, "magnetic_order": "none"}, "notes_on_the_results": {"notes": ["Electrons, whose edge lies at a point near k = (0, 0.39, 0.37): 3.07 mₑ along b, 12.0 along a and over 1400 normal to the ab plane, with a harmonic mean of 7.32. Their density-of-states mass, with all bands and valleys, is 10.3 mₑ. At the edge's own wavevector, the next band lies 0.10 eV higher. Among the states within 0.1 eV of the edge, that vertical distance falls to zero.", "Holes, whose edge lies at Γ: 7.75 mₑ along b, 85 at 8° from a and 480 at 8° from the normal to the ab plane, with a harmonic mean of 21.0. Their density-of-states mass, with all bands and valleys, is 9.51 mₑ. At the edge's own wavevector, the next band lies 0.23 eV lower. Among the states within 0.1 eV of the edge, that vertical distance falls to about 0.06 eV.", "The remaining notes are on the crystal's structure and ground state.", "Its volume ends 9% smaller than in the measured structure from which it began. The calculation leaves out thermal and zero-point expansion."], "on_the_method": {"known_error": "We have no test on crystals of molecules or on bands as narrow as its electrons' and holes', whose masses depend strongly on the functional, and whose real carriers often hop as small polarons."}}, "run_times": {"this_property": ["r²SCAN+rVV10 single point with band energies, 6 runs (74 atoms, 18 k-points): from 10 s (bands at 1 k-point) to 2.1 min (bands at 132 k-points) on 16 vCPUs, summing to 6.6 min.", "BoltzTraP2, band interpolation and Boltzmann transport (74 atoms, 4 bands, 315 irreducible k-points): 4 s on 4 vCPUs (AMD EPYC).", "Together these used 1.8 vCPU-hours."]}}